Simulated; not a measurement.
{"formula": "MgHgCd2Se4", "space_group": "I-42m", "property": "relaxed structure and formation energy", "method": {"name": "r²SCAN+rVV10", "program": "dft", "known_error": "On compounds with a large volume per atom in our tests, it missed measured formation enthalpies by 0.06 eV per atom and volumes by 1.7% on average. Its competing phases and elements may have used one too. Put on one zero, their energies agreed within 0.13 meV per atom in nine of ten, but about one magnetic run in fifty ended in another state."}, "notes": ["A learned potential took the relaxation's first steps, and DFT finished it. No distortion of lower symmetry was looked for, except any that an order of spins or orbitals brings, so the crystal may be unstable against one.", "The values with spin–orbit coupling rest on a further run, with no atom moved. All the others leave it out.", "The hull is built from a list of measured and predicted phases of these elements, in the same method. Most of those were relaxed by a learned potential and then loosely by DFT, which in a few left the potential's cell as it was.", "Our list of phases has no other structure of this formula, so none was compared.", "Without spin–orbit coupling, a narrow gap in r²SCAN+rVV10 of a compound of Sb, Te, Hg or Tl can be too wide as well as too narrow.", "With spin–orbit coupling a gap in r²SCAN+rVV10 is usually too narrow, so it needn't be nearer the real one than the gap without."], "values": {"formation_energy_eV_per_atom": -0.776, "energy_above_hull_meV_per_atom": 18, "cohesive_energy_eV_per_atom": 2.78, "band_gap_eV": 1.11, "gap_is_direct": true, "least_direct_gap_eV": 1.11, "density_g_per_cm3": 5.7, "volume_Å3_per_atom": 27.9, "magnetic_order": "none", "formation_energy_with_spin_orbit_eV_per_atom": -0.778, "band_gap_with_spin_orbit_eV": 1.01, "least_direct_gap_with_spin_orbit_eV": 1.01, "dimensions_of_bonding": 3, "is_polar": false, "nearest_neighbours_Å": {"Mg–Se": 2.56, "Cd–Se": 2.64, "Hg–Se": 2.67}, "neighbours": {"Mg": "4 Se at 2.56 Å [MgSe₄ tetrahedron]", "Hg": "4 Se at 2.67 Å [HgSe₄ tetrahedron]", "Cd": "4 Se at 2.64 Å [CdSe₄ tetrahedron]", "Se": "1 Mg at 2.56 Å, 2 Cd at 2.64 Å and 1 Hg at 2.67 Å"}, "lowest_mixture_of_other_formulas": [{"formula": "CdSe", "space_group": "P6_3mc", "share_of_atoms": 0.5, "formation_energy_eV_per_atom": -0.726, "structure_is_from": "the Materials Project"}, {"formula": "HgSe", "space_group": "P3_221", "share_of_atoms": 0.25, "formation_energy_eV_per_atom": -0.254, "structure_is_from": "the Materials Project"}, {"formula": "MgSe", "space_group": "Fm-3m", "share_of_atoms": 0.25, "formation_energy_eV_per_atom": -1.473, "structure_is_from": "the Materials Project"}], "energy_above_that_mixture_meV_per_atom": 18}, "structure": {"cell": {"a": 6.058, "c": 12.167}, "sites": [["Mg", "2a", 0, 0, 0], ["Hg", "2b", 0, 0, 0.5], ["Cd", "4d", 0, 0.5, 0.25], ["Se", "8i", 0.2424, 0.2424, 0.1233]], "relaxed_in": "r²SCAN+rVV10", "before_relaxation": {"source": "a calculated one from the Alexandria database", "space_group": "I-42m", "cell": {"a": 6.153, "c": 12.349}, "sites": [["Mg", "2a", 0, 0, 0], ["Hg", "2b", 0, 0, 0.5], ["Cd", "4d", 0, 0.5, 0.25], ["Se", "8i", 0.2419, 0.2419, 0.1232]]}}, "notes_on_the_results": {"notes": ["Through its 4 Se, Mg shares corners with 4 Hg and 8 Cd. Through its 4 Se, Hg shares corners with 4 Mg and 8 Cd. Through its 4 Se, Cd shares corners with 4 Mg, 4 Hg and 4 Cd (Cd–Se–Cd 108°).", "The formation energy is relative to hcp Mg, solid Hg, hcp Cd and trigonal Se.", "The HgSe in the mixture lies 24 meV per atom below its usual form, which is in space group F-43m (COD 9000047).", "No moments survive from a start with parallel spins.", "The band gap is direct, at Γ."]}, "run_times": {"relaxation_and_ground_state": ["The learned potential PET-MAD, first guess at the structure, which DFT may not use (8 atoms): 12 s on 4 vCPUs (AMD EPYC).", "r²SCAN+rVV10 single point, 3 runs (8 atoms): from 7 s (32 k-points) to 13 s (200 k-points) on 4 vCPUs (AMD EPYC), summing to 33 s.", "r²SCAN+rVV10 relaxation (8 atoms, 75 k-points, 5 steps): 15 s on 4 vCPUs (AMD EPYC).", "r²SCAN+rVV10 single point with band energies, 2 runs (8 atoms, 75 k-points): 10 s (bands at 3 k-points) and 18 s (bands at 49 k-points) on 4 vCPUs (AMD EPYC).", "r²SCAN+rVV10+SOC single point with band energies (8 atoms, 32 k-points, bands at 8 k-points): 22 s on 4 vCPUs (AMD EPYC).", "r²SCAN+rVV10+SOC single point with band energies (8 atoms, 32 k-points, with a search for the band edges over many further k-points): 13 s on 16 vCPUs (AMD EPYC).", "Together these used 11 vCPU-minutes."]}}